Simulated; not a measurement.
{"series": "Interstitial H, in a stack of monoclinic HfO₂(001) between TaC(001) electrodes, by its depth", "what_changes": "its depth", "about": "These values are gathered from the members' own records, and the series may have further members that aren't given here. A pair of members is compared in the methods that have both. The methods disagree on it if two put it in opposite orders, each by more than any stated margin, and it's otherwise too close to tell if one is within that margin. Signs are counted likewise. A percentage is null where the mean size is within the margin. Agreement between methods doesn't show that they're right.", "quantities": [{"quantity": "the formation energy at the electrode's Fermi level, with atoms from their elements, in eV", "methods_and_checks": ["Plane-wave PAW DFT, with waves that fade out about a cutoff of 510 eV and end at 561, a shifted 2×2×1 k-mesh and 0.2 eV of Gaussian smearing, extrapolated to none. The meta-GGA r²SCAN relaxed all the atoms, and so did the screened hybrid HSE06 for a defect that was put over 3.5 Å into the oxide. The other values, with the meta-GGA LAK's and the GGA PBEsol's, are single points on r²SCAN's structures. Each functional's last run had a search for lower electronic states, and a free spin unless a note says otherwise. A hybrid gives the oxide the widest gap of these, and is the least suited to the metal. Against 10 measured barriers for electrons, in stacks with stoichiometric interfaces, HSE06 was 1.34 eV off on average (42% of their size), mostly too low. That failed our check, as it did no better between like cases than predicting no change. Against 8 measured barriers for electrons, in stacks with oxidised interfaces, HSE06 was 0.80 eV off on average (25% of their size), mostly too low. That failed our check, as it did no better between like cases than predicting no change. A defect's shift of the barrier had the measured sign in 9 of 9 cases in HSE06, as a median over sites, though 7 of those medians were under 0.1 eV. No formation energy or size of a shift was checked. The cell is neutral, so any charge on the defect comes from the electrodes, whose Fermi level sets it. Every value is for this cell's 7.5 × 10¹³ defects per cm², with no correction to a lone defect. Inside the oxide that density favours smaller charges, lowers a positive defect's levels and raises a negative one's. No value has vibrations or temperature. The electrode has drawn O outwards, so that the oxide's outer layers are rebuilt and have O vacancies of their own. "], "members": [{"member": "1.9 Å from the electrode's outer plane at interface 1", "HSE06": -0.1, "LAK": -0.29, "r²SCAN": -0.17, "PBEsol": -0.16}, {"member": "9.1 Å from the electrode's outer plane at interface 1, in the monoclinic HfO₂", "note": "Its charge state is −1 in HSE06, LAK and r²SCAN.", "HSE06": 0.72, "LAK": 0.6, "r²SCAN": 0.64}, {"member": "3.8 Å inside the electrode from interface 2", "HSE06": 1.79, "LAK": 1.99, "r²SCAN": 1.77, "PBEsol": 1.54}], "agreement": {"margin": 0.05, "all methods": {"on_each_member's_sign": {"agree": 3, "disagree": 0}, "on_each_pair's_order": {"agree": 3, "disagree": 0}}, "LAK against HSE06": {"on_each_member's_sign": {"agree": 3, "disagree": 0}, "on_each_pair's_order": {"agree": 3, "disagree": 0}, "mean_difference": -0.0367, "mean_absolute_difference_as_percent_of_the_mean_size": 19.5, "mean_absolute_difference_in_changes_between_members_as_percent_of_their_mean_size": 20.6}, "r²SCAN against HSE06": {"on_each_member's_sign": {"agree": 3, "disagree": 0}, "on_each_pair's_order": {"agree": 3, "disagree": 0}, "mean_difference": -0.0567, "mean_absolute_difference_as_percent_of_the_mean_size": 6.5, "mean_absolute_difference_in_changes_between_members_as_percent_of_their_mean_size": 3.2}, "PBEsol against HSE06": {"on_each_member's_sign": {"agree": 2, "disagree": 0}, "on_each_pair's_order": {"agree": 1, "disagree": 0}, "mean_difference": -0.155, "mean_absolute_difference_as_percent_of_the_mean_size": 16.4, "mean_absolute_difference_in_changes_between_members_as_percent_of_their_mean_size": 10.1}}}, {"quantity": "the shift of the electron barrier at the nearer interface, in eV", "methods_and_checks": ["Plane-wave PAW DFT, with waves that fade out about a cutoff of 510 eV and end at 561, a shifted 2×2×1 k-mesh and 0.2 eV of Gaussian smearing, extrapolated to none. The meta-GGA r²SCAN relaxed all the atoms, and so did the screened hybrid HSE06 for a defect that was put over 3.5 Å into the oxide. The other values, with the meta-GGA LAK's and the GGA PBEsol's, are single points on r²SCAN's structures. Each functional's last run had a search for lower electronic states, and a free spin unless a note says otherwise. A hybrid gives the oxide the widest gap of these, and is the least suited to the metal. Against 10 measured barriers for electrons, in stacks with stoichiometric interfaces, HSE06 was 1.34 eV off on average (42% of their size), mostly too low. That failed our check, as it did no better between like cases than predicting no change. Against 8 measured barriers for electrons, in stacks with oxidised interfaces, HSE06 was 0.80 eV off on average (25% of their size), mostly too low. That failed our check, as it did no better between like cases than predicting no change. A defect's shift of the barrier had the measured sign in 9 of 9 cases in HSE06, as a median over sites, though 7 of those medians were under 0.1 eV. No formation energy or size of a shift was checked. The cell is neutral, so any charge on the defect comes from the electrodes, whose Fermi level sets it. Every value is for this cell's 7.5 × 10¹³ defects per cm², with no correction to a lone defect. Inside the oxide that density favours smaller charges, lowers a positive defect's levels and raises a negative one's. No value has vibrations or temperature. The electrode has drawn O outwards, so that the oxide's outer layers are rebuilt and have O vacancies of their own. "], "members": [{"member": "1.9 Å from the electrode's outer plane at interface 1", "HSE06": 0.14, "LAK": 0.13, "r²SCAN": 0.13, "PBEsol": 0.12}, {"member": "3.8 Å inside the electrode from interface 2", "HSE06": 0.01, "LAK": 0.01, "r²SCAN": 0.01, "PBEsol": 0.01}], "agreement": {"margin": 0.02, "all methods": {"on_each_member's_sign": {"agree": 1, "disagree": 0, "too_close_to_tell": 1}, "on_each_pair's_order": {"agree": 1, "disagree": 0}}, "LAK against HSE06": {"on_each_member's_sign": {"agree": 1, "disagree": 0, "too_close_to_tell": 1}, "on_each_pair's_order": {"agree": 1, "disagree": 0}, "mean_difference": -0.005, "mean_absolute_difference_as_percent_of_the_mean_size": 6.7, "mean_absolute_difference_in_changes_between_members_as_percent_of_their_mean_size": 7.7}, "r²SCAN against HSE06": {"on_each_member's_sign": {"agree": 1, "disagree": 0, "too_close_to_tell": 1}, "on_each_pair's_order": {"agree": 1, "disagree": 0}, "mean_difference": -0.005, "mean_absolute_difference_as_percent_of_the_mean_size": 6.7, "mean_absolute_difference_in_changes_between_members_as_percent_of_their_mean_size": 7.7}, "PBEsol against HSE06": {"on_each_member's_sign": {"agree": 1, "disagree": 0, "too_close_to_tell": 1}, "on_each_pair's_order": {"agree": 1, "disagree": 0}, "mean_difference": -0.01, "mean_absolute_difference_as_percent_of_the_mean_size": 13.3, "mean_absolute_difference_in_changes_between_members_as_percent_of_their_mean_size": 15.4}}}]}